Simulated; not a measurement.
{"formula": "Ba4Zr3TiO12", "space_group": "P4/mmm", "property": "Seebeck coefficient against doping and temperature", "of": {"carriers": "electrons"}, "method": {"name": "Boltzmann equation at a constant relaxation time, on r²SCAN's bands with spin–orbit coupling", "program": "The DFT code and BoltzTraP2 26.3.1", "known_error": "In our only tests with gaps over 1 eV in r²SCAN, on three oxides and TiCoSb, whose gaps reach 2.2 eV, it fell short of all 14 measured coefficients, typically by a third. Our checks add no k-points between the lines that a note describes, so a value can occasionally be off by several times what they show, above all where many bands cross near an edge, as in a supercell."}, "notes": ["Each mass is that of one parabolic band with as many electrons and the same conductivity or Seebeck coefficient.", "While one sign of carrier conducts, the coefficient depends on how the relaxation time changes with energy, and not on its length. The second set of values has scattering in proportion to the density of states, which in doped crystals missed measurements by more, nearly always falling short, and sometimes had the wrong sign.", "The highest power factor is sought among the dopings of 10¹⁷ to 10²¹ per cm³ that give the coefficient the carriers' own sign, and leave the Fermi level within 0.5 eV of the gap.", "Doping only moves the Fermi level in the static crystal's bands, which is crude at 10²¹ per cm³. Phonon drag and polarons are left out, and whether the crystal can be so doped or so heated isn't calculated.", "The remaining notes are on the crystal's structure and ground state.", "The gap in r²SCAN is typically 20 to 30% too narrow, by our tests."], "caution": "Some of these results are doubtful; see the notes after them.", "structure": {"cell": {"a": 4.165, "c": 16.566}, "sites": [["Ba", "2g", 0, 0, 0.1278], ["Ba", "2g", 0, 0, 0.3831], ["Zr", "1c", 0.5, 0.5, 0], ["Zr", "2h", 0.5, 0.5, 0.2546], ["Ti", "1d", 0.5, 0.5, 0.5], ["O", "2e", 0, 0.5, 0.5], ["O", "2f", 0, 0.5, 0], ["O", "2h", 0.5, 0.5, 0.1276], ["O", "2h", 0.5, 0.5, 0.3836], ["O", "4i", 0, 0.5, 0.2544]], "relaxed_in": "r²SCAN", "starting_structure": "a calculated one from the Materials Project"}, "values": {"net_doping_per_cm3": [1e+18, 1e+19, 1e+20, 1e+21], "seebeck_coefficient_microvolt_per_K": {"300 K": [-476, -278, -90, null], "600 K": [-537, -339, -144, null], "900 K": [-572, -374, -177, null]}, "seebeck_coefficient_with_scattering_by_density_of_states_microvolt_per_K": {"300 K": [-472, -274, -86, null], "600 K": [-530, -332, -136, null], "900 K": [-562, -364, -165, null]}, "seebeck_coefficient_by_axis_microvolt_per_K": {"a": {"300 K": [-476, -278, -90, null], "600 K": [-537, -339, -144, null], "900 K": [-572, -374, -177, null]}, "c": {"300 K": [null, null, null, null], "600 K": [null, null, null, null], "900 K": [null, null, null, null]}}, "conductivity_over_relaxation_time_1e18_per_ohm_m_s": {"300 K": [0.034, 0.34, 3.3, null], "600 K": [0.033, 0.33, 3.2, null], "900 K": [0.031, 0.31, 3.0, null]}, "conductivity_over_relaxation_time_by_axis_1e18_per_ohm_m_s": {"a": {"300 K": [0.051, 0.51, 4.9, null], "600 K": [0.049, 0.49, 4.8, null], "900 K": [0.047, 0.47, 4.6, null]}, "c": {"300 K": [null, null, null, null], "600 K": [null, null, null, null], "900 K": [null, null, null, null]}}, "fermi_level_above_the_conduction_band_bottom_eV": {"300 K": [-0.09, -0.03, 0.07, null], "600 K": [-0.22, -0.1, 0.06, null], "900 K": [-0.36, -0.18, 0.03, null]}, "conductivity_mass_in_electron_masses": {"300 K": [0.82, 0.82, 0.86, null], "600 K": [0.86, 0.86, 0.89, null], "900 K": [0.9, 0.9, 0.92, null]}, "seebeck_mass_in_electron_masses": {"300 K": [0.87, 0.85, 0.69, null], "600 K": [0.7, 0.69, 0.62, null], "900 K": [0.61, 0.61, 0.56, null]}, "highest_power_factor_over_relaxation_time_1e10_W_per_m_K2_s": {"300 K": 3.5, "600 K": 6.7, "900 K": 9.5}, "doping_at_that_power_factor_per_cm3": {"300 K": 4e+19, "600 K": 7e+19, "900 K": 1e+20}, "seebeck_coefficient_at_that_power_factor_microvolt_per_K": {"300 K": -168, "600 K": -172, "900 K": -173}, "gap_of_these_bands_eV": 2.23}, "ground_state": {"method": "r²SCAN", "program": "dft", "energy_above_hull_meV_per_atom": 12, "magnetic_order": "none"}, "notes_on_the_results": {"notes": ["The bands have a gap of 2.23 eV, against a gap of 2.24 eV without spin–orbit coupling.", "The sums count the calculated bands' states within 1.2 eV of the band edges, with BoltzTraP2's limit on the Fermi function's argument (fd._FD_XMAX) set to 60. For the second set, our script finds the mean squared velocity at each energy in bins of 0.005 meV, on up to eight randomly shifted k-meshes.", "BoltzTraP2 interpolated the bands from 154 k-points that symmetry leaves distinct, and misses further points near the edges by about 2 meV. The crystal's lattice planes lie up to 16.6 Å apart, so each k-point near a band edge was put on a line of 12 across the zone, at right angles to those planes. As a check, the sums were repeated with lines of half as many, and with a Fourier series that is smoother from one line to the next, each time with other random shifts. That changes the given tables of Seebeck coefficients and conductivities by 1% or less, with a coefficient's size taken as at least 86 μV/K and at most 500. Any that it changes by over 5%, or doesn't give, is null, as is an axis's coefficient wherever its conductivity is. So is any mass or power factor that rests on one, or itself changes by over 10%, or whose best doping isn't settled.", "A Seebeck coefficient is also null where the Fermi level would lie over 0.5 eV beyond the gap, which wasn't calculated.", "The values without an axis are for grains of all orientations side by side. It can conduct under 5% as well along c as it does at best, so the coefficient there is of little use."]}, "run_times": {"this_property": ["r²SCAN+SOC single point with band energies, 3 runs (20 atoms, 32 k-points): from 24 s (bands at 30 k-points) to 1.8 min (bands at 109 k-points) on 16 vCPUs, summing to 2.9 min.", "BoltzTraP2, band interpolation and Boltzmann transport, 3 runs (20 atoms, 18 bands): from 19 s to 30 s (both of those: 154 irreducible k-points) on 4 vCPUs (AMD EPYC), summing to 75 s.", "Together these used 51 vCPU-minutes."]}}